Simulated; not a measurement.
{"material": "Rh₂P on AlGaSb₂(001)", "family": "metallic compounds on III–V and II–VI semiconductors", "design": {"semiconductor": "AlGaSb2", "face": "(001)", "contact": "Rh2P"}, "name": "Rh₂P on AlGaSb₂(001)", "semiconductor": "AlGaSb2", "semiconductor_face": "(001)", "contact": "Rh2P", "contact_structure": "relaxed from COD 1539071", "contact_space_group": "Fm-3m", "spin": "none, so any magnetic order is left out", "terminating_element": null, "segregated_element": null, "method": "Periodic cells of alternating semiconductor and contact, each with two interfaces and its own orientation of the contact, which takes the strain. The learned potential PET-MAD chose each cell's endings and arrangement. Our DFT code then relaxed all but the semiconductor's middle in r²SCAN (PAW, 480 eV). A barrier joins r²SCAN's Fermi level to the bulk's HSE06 band edges through the electrostatic potential in that middle, with spin–orbit coupling in the valence edge. It and the interface energy are means of the cell's two interfaces. The interface energy is against the bulk semiconductor and the strained contact, whose strain energy is the learned potential's, at the chemical potentials given, which are in the middle of any range that is left free, and against the pure element for any added atoms. That with no reservoir has each cell at the potentials that favour it least, of those that the two crystals allow with the difference between the two mixed elements held as given. A relaxation has settled once its forces are under 0.12 eV/Å and the next step promises under 0.03 eV, or once they are under 0.35 eV/Å and two steps have gained under 0.03 eV.", "check_against_measurements": {"summary": "This method failed its comparison with measurements on such contacts. Against 47 published barriers of cleanly laid contacts on III–V crystals, nearly all pure metals and two on an antimony-covered face, it was 0.30 eV off (root mean square), and 0.19 eV too low on average. The difference between two contacts on one crystal was 0.22 eV off, which is worse than the 0.17 eV of predicting none, though the difference between two semiconductors under one metal did beat that. These compounds, the ordered alloys and interface energies are unchecked. So these values are this method's, and aren't known to be a real contact's.", "properties": {}}, "notes": ["every interface is clean and at 0 K; the search lets the outer 3 to 4 Å of each crystal mix, which for a reactive metal can take up most or all of the contact, as that may be only 11 Å thick", "the search is short and can miss the lowest arrangement, and the barriers have no image lowering or band bending", "the k-mesh is shifted to leave out the zone's centre, so states at a band's very edge aren't sampled; a negative barrier means that the Fermi level lies in the band, and its size is rough", "VASP supplied the band edges' small steps from the k-mesh to the true extrema, and the spin–orbit shift", "the two mixed elements' chemical potentials differ as the energies of formation of AlSb and GaSb do, or as nearly as the contact allows", "AlGaSb₂ is an ordered crystal, which stands for the alloy with equal parts", "a parent compound's calculated gap is 0.2 to 0.4 eV too narrow, so this crystal's is probably narrower than the real alloy's"], "caution": "Some of these results are doubtful; see the notes after them.", "electron_barrier_eV": 0.63, "hole_barrier_eV": 0.22, "hse06_band_gap_eV": 0.85, "interface_energy_J_per_m2": 0.62, "interface_energy_with_no_reservoir_J_per_m2": 1.43, "values_are": "means over the cells", "cells_without_a_result": 0, "barrier_standard_error_eV": 0.14, "barrier_standard_error_is": "from the 0.14 eV by which such a contact's cells usually scatter", "chemical_potentials_against_the_elements_eV": {"Al": -0.3, "Ga": -0.23, "Sb": -0.23, "Rh": -0.63, "P": -1.27}, "cells": [{"contact_face": "(100)", "contact_strains_percent": [0.1, 0.1], "area_angstrom2": 76.0, "formula": "Al21Ga16P20Rh51Sb34", "electron_barrier_eV": 0.63, "hole_barrier_eV": 0.22, "interface_energy_J_per_m2": 0.62, "k_mesh": [4, 4, 1], "largest_force_eV_per_angstrom": 0.087, "relaxation_settled": true, "thickest_mixed_layer_angstrom": 2.0, "contact_atoms": 71, "contact_atoms_over_3.6_angstrom_from_the_semiconductors": 44, "structure_from_the_learned_potential": {"lattice_angstrom": [[8.716, 0.0, 0.0], [0.0, 8.716, 0.0], [0.908, 3.373, 39.045]], "species": ["Rh", "Rh", "Rh", "Rh", "Rh", "Rh", "Rh", "Rh", "Rh", "Rh", "P", "P", "P", "P", "P", "Rh", "Rh", "Rh", "Rh", "Rh", "Rh", "Rh", "Rh", "Rh", "Rh", "Al", "Al", "Al", "Al", "Al", "Sb", "Sb", "Rh", "Sb", "Sb", "Sb", "Sb", "Ga", "Ga", "Ga", "Ga", "Sb", "Sb", "Sb", "Sb", "Al", "Al", "Al", "Al", "Sb", "Sb", "Sb", "Sb", "Ga", "Ga", "Ga", "Ga", "Sb", "Sb", "Sb", "Sb", "Al", "Al", "Al", "Al", "Sb", "Sb", "Sb", "Sb", "Ga", "Ga", "Ga", "Ga", "Sb", "Sb", "Sb", "Sb", "Al", "Al", "Al", "Al", "Sb", "Sb", "Sb", "Sb", "Ga", "Ga", "Ga", "Ga", "Sb", "Rh", "Sb", "Sb", "Sb", "Al", "Al", "Al", "Rh", "Rh", "Al", "Rh", "Rh", "Rh", "Rh", "Rh", "Rh", "Rh", "P", "P", "P", "P", "P", "Rh", "Rh", "Rh", "Rh", "Rh", "Rh", "Rh", "Rh", "Rh", "Rh", "P", "P", "P", "P", "P", "Rh", "Rh", "Rh", "Rh", "Rh", "Rh", "Rh", "Rh", "Rh", "Rh", "P", "P", "P", "P", "P"], "cartesian_positions_angstrom": [[6.102, 3.854, -16.058], [4.351, 7.338, -16.039], [5.224, 1.229, -16.047], [8.719, 2.977, -16.007], [3.487, 4.717, -15.981], [2.614, 2.099, -15.959], [6.972, 6.464, -16.003], [7.842, 0.354, -15.989], [1.738, 8.202, -15.923], [0.866, 5.589, -15.931], [6.976, 2.117, -14.639], [5.222, 5.606, -14.616], [1.753, 3.827, -14.576], [3.47, 0.378, -14.57], [8.716, 7.332, -14.539], [6.086, 3.86, -13.365], [5.237, 1.254, -13.349], [4.376, 7.359, -13.337], [8.678, 2.99, -13.249], [3.477, 4.74, -13.224], [7.823, 0.373, -13.228], [6.975, 6.469, -13.207], [2.585, 2.117, -13.177], [1.731, 8.205, -13.119], [0.865, 5.557, -13.107], [4.466, 2.956, -11.791], [0.788, 1.265, -11.686], [7.622, 4.612, -11.662], [2.838, 6.575, -11.65], [0.05, 7.249, -11.515], [5.964, 8.26, -11.51], [1.88, 3.882, -11.152], [6.79, 2.203, -11.098], [4.415, 6.612, -9.329], [8.563, 2.019, -9.207], [4.844, 2.294, -9.21], [8.055, 6.415, -9.105], [-0.035, -0.137, -7.664], [0.02, 4.255, -7.701], [4.359, 0.034, -7.764], [4.394, 4.455, -7.727], [6.537, 8.716, -6.152], [6.537, 4.358, -6.152], [2.179, 0.0, -6.152], [2.179, 4.358, -6.152], [6.537, 6.537, -4.608], [6.537, 2.179, -4.608], [2.179, 6.537, -4.608], [2.179, 2.179, -4.608], [8.716, 6.537, -3.064], [0.0, 2.179, -3.064], [4.358, 6.537, -3.064], [4.358, 2.179, -3.064], [0.0, 0.0, -1.532], [0.0, 4.358, -1.532], [4.358, 0.0, -1.532], [4.358, 4.358, -1.532], [6.537, 8.716, 0.0], [6.537, 4.358, 0.0], [2.179, 0.0, 0.0], [2.179, 4.358, 0.0], [6.537, 6.537, 1.544], [6.537, 2.179, 1.544], [2.179, 6.537, 1.544], [2.179, 2.179, 1.544], [8.716, 6.537, 3.088], [0.0, 2.179, 3.088], [4.358, 6.537, 3.088], [4.358, 2.179, 3.088], [0.0, 0.0, 4.62], [0.0, 4.358, 4.62], [4.358, 0.0, 4.62], [4.358, 4.358, 4.62], [6.537, 8.716, 6.152], [6.537, 4.358, 6.152], [2.179, 0.0, 6.152], [2.179, 4.358, 6.152], [6.564, 6.516, 7.682], [6.405, 2.2, 7.727], [2.335, 6.56, 7.661], [2.119, 2.153, 7.697], [0.11, 6.668, 9.071], [8.626, 2.302, 9.224], [4.451, 6.437, 9.324], [4.224, 2.068, 9.348], [0.632, 4.559, 10.598], [3.627, 4.279, 10.756], [8.606, 0.075, 10.702], [4.677, 8.583, 10.957], [6.591, 2.719, 12.511], [2.033, 4.529, 12.607], [1.369, 1.935, 12.782], [7.715, 5.625, 12.767], [2.781, 7.134, 12.988], [8.684, 8.204, 13.132], [5.918, 0.143, 13.241], [4.242, 3.754, 13.435], [7.958, 1.412, 14.542], [0.825, 6.177, 14.694], [0.101, 3.771, 14.71], [6.289, 4.583, 14.73], [1.744, 0.172, 14.769], [7.008, 7.297, 14.762], [5.235, 1.978, 14.82], [4.338, 8.063, 14.882], [3.508, 5.472, 14.924], [2.522, 2.852, 14.947], [0.033, 8.075, 16.115], [5.276, 6.345, 16.147], [3.509, 1.102, 16.192], [6.892, 2.842, 16.22], [1.871, 4.64, 16.304], [7.874, 1.109, 17.452], [0.03, 3.731, 17.471], [0.904, 6.362, 17.52], [1.773, 0.247, 17.551], [6.128, 4.608, 17.525], [7.002, 7.217, 17.519], [5.233, 1.976, 17.579], [4.394, 8.088, 17.604], [2.651, 2.856, 17.646], [3.552, 5.492, 17.643], [4.392, 3.73, 18.98], [0.891, 1.987, 18.917], [6.139, 0.236, 18.915], [2.646, 7.236, 18.958], [7.883, 5.475, 18.891], [5.266, 1.981, 20.297], [1.77, 0.249, 20.327], [7.01, 7.219, 20.268], [3.516, 5.474, 20.35], [0.035, 3.732, 20.283], [0.903, 6.343, 20.29], [6.144, 4.608, 20.274], [2.641, 2.855, 20.365], [7.879, 1.118, 20.263], [4.387, 8.094, 20.33], [1.776, 4.598, 21.71], [7.011, 2.861, 21.662], [3.509, 1.116, 21.718], [0.038, 8.097, 21.676], [5.264, 6.351, 21.675]]}, "structure_relaxed_in_r2scan": {"lattice_angstrom": [[8.716, 0.0, 0.0], [0.0, 8.716, 0.0], [0.904, 3.387, 39.079]], "species": ["Rh", "Rh", "Rh", "Rh", "Rh", "Rh", "Rh", "Rh", "Rh", "Rh", "P", "P", "P", "P", "P", "Rh", "Rh", "Rh", "Rh", "Rh", "Rh", "Rh", "Rh", "Rh", "Rh", "Al", "Al", "Al", "Al", "Al", "Sb", "Sb", "Rh", "Sb", "Sb", "Sb", "Sb", "Ga", "Ga", "Ga", "Ga", "Sb", "Sb", "Sb", "Sb", "Al", "Al", "Al", "Al", "Sb", "Sb", "Sb", "Sb", "Ga", "Ga", "Ga", "Ga", "Sb", "Sb", "Sb", "Sb", "Al", "Al", "Al", "Al", "Sb", "Sb", "Sb", "Sb", "Ga", "Ga", "Ga", "Ga", "Sb", "Sb", "Sb", "Sb", "Al", "Al", "Al", "Al", "Sb", "Sb", "Sb", "Sb", "Ga", "Ga", "Ga", "Ga", "Sb", "Rh", "Sb", "Sb", "Sb", "Al", "Al", "Al", "Rh", "Rh", "Al", "Rh", "Rh", "Rh", "Rh", "Rh", "Rh", "Rh", "P", "P", "P", "P", "P", "Rh", "Rh", "Rh", "Rh", "Rh", "Rh", "Rh", "Rh", "Rh", "Rh", "P", "P", "P", "P", "P", "Rh", "Rh", "Rh", "Rh", "Rh", "Rh", "Rh", "Rh", "Rh", "Rh", "P", "P", "P", "P", "P"], "cartesian_positions_angstrom": [[6.102, 3.837, -16.092], [4.343, 7.325, -16.063], [5.221, 1.211, -16.086], [8.725, 2.969, -16.041], [3.481, 4.7, -15.999], [2.612, 2.089, -15.98], [6.964, 6.445, -16.039], [7.846, 0.336, -16.026], [1.731, 8.196, -15.931], [0.863, 5.581, -15.936], [6.978, 2.099, -14.697], [5.218, 5.581, -14.661], [1.752, 3.811, -14.606], [3.462, 0.365, -14.61], [8.708, 7.323, -14.561], [6.088, 3.838, -13.404], [5.238, 1.228, -13.386], [4.372, 7.341, -13.369], [8.675, 2.965, -13.282], [3.484, 4.726, -13.24], [7.805, 0.368, -13.245], [6.96, 6.45, -13.234], [2.586, 2.095, -13.203], [1.729, 8.201, -13.116], [0.862, 5.534, -13.108], [4.47, 2.938, -11.822], [0.766, 1.26, -11.686], [7.624, 4.576, -11.709], [2.836, 6.565, -11.667], [0.033, 7.229, -11.542], [5.956, 8.249, -11.538], [1.884, 3.873, -11.165], [6.788, 2.179, -11.117], [4.405, 6.629, -9.314], [8.526, 2.026, -9.182], [4.847, 2.3, -9.222], [8.064, 6.457, -9.094], [-0.033, -0.114, -7.637], [0.006, 4.266, -7.699], [4.368, 0.052, -7.745], [4.405, 4.448, -7.717], [6.537, 8.716, -6.152], [6.537, 4.358, -6.152], [2.179, 0.0, -6.152], [2.179, 4.358, -6.152], [6.537, 6.537, -4.608], [6.537, 2.179, -4.608], [2.179, 6.537, -4.608], [2.179, 2.179, -4.608], [8.716, 6.537, -3.064], [0.0, 2.179, -3.064], [4.358, 6.537, -3.064], [4.358, 2.179, -3.064], [0.0, 0.0, -1.532], [0.0, 4.358, -1.532], [4.358, 0.0, -1.532], [4.358, 4.358, -1.532], [6.537, 8.716, 0.0], [6.537, 4.358, 0.0], [2.179, 0.0, 0.0], [2.179, 4.358, 0.0], [6.537, 6.537, 1.544], [6.537, 2.179, 1.544], [2.179, 6.537, 1.544], [2.179, 2.179, 1.544], [8.716, 6.537, 3.088], [0.0, 2.179, 3.088], [4.358, 6.537, 3.088], [4.358, 2.179, 3.088], [0.0, 0.0, 4.62], [0.0, 4.358, 4.62], [4.358, 0.0, 4.62], [4.358, 4.358, 4.62], [6.537, 8.716, 6.152], [6.537, 4.358, 6.152], [2.179, 0.0, 6.152], [2.179, 4.358, 6.152], [6.548, 6.515, 7.678], [6.42, 2.197, 7.733], [2.317, 6.555, 7.664], [2.118, 2.151, 7.706], [0.09, 6.604, 9.075], [8.629, 2.263, 9.246], [4.442, 6.432, 9.324], [4.239, 2.057, 9.343], [0.616, 4.518, 10.64], [3.618, 4.267, 10.75], [8.617, 0.005, 10.674], [4.737, 8.575, 10.931], [6.599, 2.776, 12.547], [2.073, 4.565, 12.615], [1.444, 1.93, 12.796], [7.648, 5.718, 12.767], [2.78, 7.182, 12.991], [8.683, 8.255, 13.143], [5.886, 0.144, 13.249], [4.238, 3.763, 13.474], [7.947, 1.491, 14.493], [0.817, 6.218, 14.647], [0.139, 3.818, 14.632], [6.326, 4.582, 14.728], [1.724, 0.198, 14.824], [6.995, 7.332, 14.798], [5.227, 1.988, 14.838], [4.318, 8.09, 14.913], [3.488, 5.494, 14.937], [2.51, 2.876, 14.984], [0.042, 8.058, 16.157], [5.261, 6.371, 16.182], [3.494, 1.119, 16.238], [6.872, 2.827, 16.252], [1.889, 4.659, 16.344], [7.882, 1.106, 17.438], [0.03, 3.728, 17.42], [0.9, 6.36, 17.519], [1.775, 0.254, 17.59], [6.131, 4.612, 17.518], [6.998, 7.217, 17.537], [5.23, 1.974, 17.604], [4.392, 8.096, 17.624], [2.649, 2.869, 17.671], [3.556, 5.501, 17.666], [4.395, 3.731, 19.0], [0.894, 1.987, 18.938], [6.142, 0.236, 18.933], [2.646, 7.243, 18.984], [7.881, 5.472, 18.896], [5.262, 1.984, 20.312], [1.766, 0.253, 20.354], [7.01, 7.218, 20.273], [3.518, 5.477, 20.366], [0.036, 3.734, 20.271], [0.903, 6.343, 20.289], [6.148, 4.604, 20.27], [2.644, 2.864, 20.39], [7.874, 1.122, 20.256], [4.386, 8.099, 20.347], [1.771, 4.603, 21.71], [7.01, 2.856, 21.66], [3.499, 1.116, 21.734], [0.032, 8.101, 21.676], [5.265, 6.35, 21.676]]}}], "notes_on_the_results": {"notes": ["in its cell the two crystals have mixed, so the interface isn't abrupt: the barrier there is that of the mixed layer found, and not of the contact's own crystal and face, and the interface energy includes the heat of that reaction, as far as this thin cell and short search let it go", "the search could add or remove atoms at the chemical potentials given, as if from a reservoir, and the interface energy includes what that gained; had the two crystals been their only source, with pure elements left over or the alloy's proportions shifted, the same cells would give 1.43 J/m², or less if those elements reacted in turn", "along (001) this ordered alloy is a stack of pure planes, and the search tried only three of each face's four endings, so which parent compound's layer meets the contact, and a surplus of up to a plane, may come from that limit or from only a slight preference"]}, "run_times": ["structure search with the learned potential PET-MAD (142 atoms): 1,189 s on 16 vCPUs (AMD EPYC).", "r²SCAN relaxation in our DFT code (142 atoms): 125 s on 16 vCPUs (AMD EPYC).", "r²SCAN single point in our DFT code (142 atoms): 930 s on 16 vCPUs (AMD EPYC)."]}